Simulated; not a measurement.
{"what": "the Ga 2p and N 1s XPS lines at a defect", "defect": "a vacancy of N", "place": "6.2 Å into the GaN from interface 2, the N face, (000-1), of GaN against Al₀.₂₅Ga₀.₇₅N", "stack": "Al₀.₂₅Ga₀.₇₅N on GaN(0001)", "series": ["XPS lines: the N vacancy in a stack of Al₀.₂₅Ga₀.₇₅N on GaN(0001), by its depth at interface 1, the Ga face, (0001), of GaN under Al₀.₂₅Ga₀.₇₅N"], "model": "The clean cell has 320 atoms and is 12.7 × 11.0 Å in the plane. It repeats 13 Å of GaN and 13 Å of Al₀.₂₅Ga₀.₇₅N, with no vacuum. The cell is a coherent (0001) superlattice of 13 Å of GaN and 13 Å of Al₀.₂₅Ga₀.₇₅N, with GaN's r²SCAN lattice constant in the plane (a = 3.184 Å). The Al₀.₂₅Ga₀.₇₅N is stretched by 0.7%. An alloy is ordered, so that each site's four neighbours have their sublattice's mean composition, and its band edges differ somewhat from a random one's. The stack has no carriers to screen its interfaces' polarisation charges, so each layer has a field, and there is no electron gas. It was built from the ideal lattices, and r²SCAN relaxed its atoms and its period.", "method": "XPS binding energies by ΔSCF in VASP 6.6.1, with plane waves to 420 eV and PAW potentials, in the screened hybrid HSE06, the meta-GGA r²SCAN and the GGA PBEsol, each self-consistent. A binding energy is the total energy with one core electron taken from one atom, less the ground state's, with the atoms held. The valence electrons relax about the hole. The hole is spherical and has no spin, and the other core electrons are frozen, so there are no multiplets, spin–orbit splittings, satellites or widths. The structures were relaxed beforehand in our DFT code's HSE06. The runs have the one k-point (¼, ¼, ¼). The electron leaves the cell, and the hole's periodic images are removed by this study's own solution of Komsa and Pasquarello's model, with the layers' calculated optical permittivities. That leaves a lone hole at its nearest interface, with the thick layer on each side going on for ever, and with any layer of under 8.5 Å between them as it is. No layer has free carriers. The defect has the lowest form that a search found near its site, from starts that were built by rule or proposed by learned potentials. It's named as it was built, and its bonds show what it became. Only a few of the added and near atoms have a hole. Most near ones were picked for a bond to an added atom or for the largest change of their potential in our DFT code, so they aren't typical. Each charge has the spin that a search for lower electronic states found in our DFT code, and keeps it with the hole. Of the charges that stayed at the defect, those given are up to three that HSE06 has lowest as the Fermi level crosses the gap of GaN, with the one at its top, and the neutral one of a bare O vacancy. None under −4 was tried, and those over +4 only for some impurities and added protons. The defect's own images are removed by that model too, with static permittivities, and its cell is lined up with the clean stack at the far atoms. The PAW files are Al_GW, Ga_d and N. VASP's warning from BRMIX comes once, as a charged cell's run starts from neutral atoms' densities, and is harmless there. Where mixing didn't settle, a run went on by direct minimisation, and any error from FEXCP is that first try's.", "known_errors": "Against measurements, this study's HSE06 values (r²SCAN's at metals) were off on average by 0.32 eV (28.4%) in 55 shifts of atoms at interfaces or defects (with the right sign in 50 of the 51 of 0.3 eV or more), 0.33 eV (12.1%) in 16 shifts between layers (with the right sign in 16 of the 16 of 0.3 eV or more) and 0.42 eV (42% of a typical shift of 1 eV) in 38 lines counted from another element's or from a metal's Fermi level. Our marks are 25% with nine right signs in ten for each of the first two groups, and 0.5 eV for the third. By those, the first misses. Without GeO₂'s values, whose miss led us to change Ge's PAW file, the first group was 0.29 eV (26.6%) off, and the first misses. 49 more measured values have no calculated one. A measured peak's assignment to a bonding is itself often inferred, and some were measured on another shell, as Ga's and Ge's 3d. Of the shifts in the first two groups, Ga's 6 were 0.39 eV (55%) off, too small. As a test of the frozen core, HSE06's shifts between gas molecules were set against all-electron ΔSCF in PySCF: Ga 2p was, on average over 2 shifts, 0.08 eV (5%) too large; N 1s was, on average over 5 shifts, 0.07 eV (2%) off. In r²SCAN, a cell of twice the area moved six shifts in three clean stacks by up to 0.04 eV (4% of a shift of 1 eV), and a 4 × 4 mesh of k-points by up to 0.01. A shift between two layers includes this model's interface dipole. Its error can only be judged from the band offsets, which have the functional's own error too. Over this study's defects the size checks average 0.02, 0.03 and 0.07 eV at charges 0, ±1 and ±2 (about 9, 3 and 6% of the initial-state changes), though far-reaching forms have none. At ±3 and ±4, where few have one, the correction for the defect's images averages 0.4 eV (25%). No higher charge has one, so those are the least sure. ", "notes": ["An unpaired electron splits the lines of the atoms that it lies on, and the values are of the mean.", "A hole and its periodic images can pull an empty level under the filled ones, and the lowest state then has electrons in that level, which sudden photoemission need not put there. Where that happened or was likely, or the run didn't settle, the value is instead that of the state which direct minimisation reaches from the ground state's orbitals, with no empty bands, of which VASP warns. That is so in r²SCAN and PBEsol for Ga89 in charge +3."], "conventions": "A shift is positive where the binding energy is higher, and counts from a layer's mean line in the clean stack: Ga 2p and N 1s from that of the GaN. A mean line is that of the layer's regular inner atoms, with their mean initial state and the mean screening of up to three of them. A shift's initial-state part is that of the core's Kohn–Sham level in the ground state, and its final-state part is the rest, which comes from how the hole is screened. Each binding energy is calculated as a difference from the same line in a gas, and put on an absolute scale by the measured N 1s at 405.56 eV in NH₃ (as given in Huang, J. Chem. Theory Comput., 20, 7990, 2024). A shift uses no measured value. The valence edge of GaN is its bulk's, at the layer's middle in the clean stack, in each functional's own bands, and a crystal's includes spin–orbit coupling. Its distance from this cell's last filled level is our DFT code's, with r²SCAN's for PBEsol. A measurement from the Fermi level is higher by that level's height over the edge. An IAO charge is an atom's charge in our DFT code's intrinsic atomic orbitals, in HSE06, without the hole. Atoms keep their numbers in the clean stack. A depth counts from the plane that divides two layers, which an interface's own atoms can lie on either side of. Interface 1 is the Ga face, (0001), of GaN under Al₀.₂₅Ga₀.₇₅N. Interface 2 is the N face, (000-1), of GaN against Al₀.₂₅Ga₀.₇₅N. Added atoms follow the last. A change is an atom's binding energy with the defect, less its own in the clean stack. Places in Å count from the defect's centre, with z across the layers. A size check is what a cell of twice the area, relaxed again, would add to a line's initial-state part, going by the potential at that atom in our DFT code's HSE06. The values don't include it.", "mean_lines_of_the_clean_stack": [{"line": "Ga 2p", "layer": "GaN", "inner_atoms": 48, "of_which_a_hole_counts_in_the_mean": 1, "shift_eV": "the zero", "Ga 2p binding energy from the valence edge of GaN, less that of gaseous GaCl₃ from the vacuum, eV": {"HSE06": -11.14, "r²SCAN": -10.56, "PBEsol": -10.24}, "standard_deviation_of_their_initial_state_shifts_in_PBEsol_eV": 0.02, "slope_of_the_layer's_initial_state_shifts_along_z_in_PBEsol_eV_per_nm": 0.08, "part of the line that is screening by the other layers, in the continuum model, eV": 0.0}, {"line": "N 1s", "layer": "GaN", "inner_atoms": 48, "of_which_a_hole_counts_in_the_mean": 1, "shift_eV": "the zero", "N 1s binding energy from the valence edge of GaN, eV": {"HSE06": 395.25, "r²SCAN": 395.71, "PBEsol": 396.17}, "standard_deviation_of_their_initial_state_shifts_in_PBEsol_eV": 0.02, "slope_of_the_layer's_initial_state_shifts_along_z_in_PBEsol_eV_per_nm": 0.08, "part of the line that is screening by the other layers, in the continuum model, eV": 0.0}, {"line": "Ga 2p", "layer": "Al₀.₂₅Ga₀.₇₅N", "inner_atoms": 36, "of_which_a_hole_counts_in_the_mean": 1, "shift_eV": {"HSE06": 0.1, "r²SCAN": 0.1, "PBEsol": 0.1}, "Ga 2p binding energy from the valence edge of GaN, less that of gaseous GaCl₃ from the vacuum, eV": {"HSE06": -11.04, "r²SCAN": -10.46, "PBEsol": -10.14}, "standard_deviation_of_their_initial_state_shifts_in_PBEsol_eV": 0.02, "slope_of_the_layer's_initial_state_shifts_along_z_in_PBEsol_eV_per_nm": -0.09, "part of the line that is screening by the other layers, in the continuum model, eV": 0.0}, {"line": "N 1s", "layer": "Al₀.₂₅Ga₀.₇₅N", "inner_atoms": 48, "of_which_a_hole_counts_in_the_mean": 1, "shift_eV": {"HSE06": -0.06, "r²SCAN": -0.05, "PBEsol": -0.06}, "N 1s binding energy from the valence edge of GaN, eV": {"HSE06": 395.19, "r²SCAN": 395.66, "PBEsol": 396.1}, "standard_deviation_of_their_initial_state_shifts_in_PBEsol_eV": 0.03, "slope_of_the_layer's_initial_state_shifts_along_z_in_PBEsol_eV_per_nm": -0.09, "part of the line that is screening by the other layers, in the continuum model, eV": 0.0}], "the_same_atoms_in_the_clean_stack": [{"atom": "Ga89", "place": "6.2 Å into the GaN from interface 1", "bonds_angstrom": {"N69": 1.945, "N78": 1.945, "N65": 1.945, "N105": 1.956}, "iao_charge": 0.85, "Ga 2p shift, eV": {"HSE06": 0.0, "r²SCAN": 0.0, "PBEsol": 0.0}, "parts_of_PBEsol's_shift_eV": {"initial_state": 0.0, "final_state": 0.0}}, {"atom": "N65", "place": "6.2 Å into the GaN from interface 2", "bonds_angstrom": {"Ga93": 1.945, "Ga85": 1.945, "Ga89": 1.945, "Ga49": 1.955}, "iao_charge": -0.85, "N 1s shift, eV": {"HSE06": 0.0, "r²SCAN": 0.0, "PBEsol": 0.0}, "parts_of_PBEsol's_shift_eV": {"initial_state": 0.0, "final_state": 0.0}}], "with_the_defect": [{"charge": "+3", "net_spin_moment_mu_B": 0, "Fermi levels at which our DFT code's HSE06 has it lowest of the charges that stayed at the defect, in eV over the valence edge of GaN where that layer comes nearest, in a gap of 3.21 eV": [0.0, 0.47], "place": "6.2 Å into the GaN from interface 2", "atoms_with_a_hole": [{"atom": "Ga89", "which": "2.4 Å from the defect's centre", "place": "6.0 Å into the GaN from interface 1", "bonds_angstrom": {"N78": 1.861, "N65": 1.863, "N105": 1.868}, "bond_angles_degrees": [118, 118, 119], "iao_charge": 0.89, "Ga 2p shift, eV": {"HSE06": 1.95, "r²SCAN": 1.8, "PBEsol": 1.7}, "parts_of_PBEsol's_shift_eV": {"initial_state": 1.92, "final_state": -0.22}, "change_eV": {"HSE06": 1.95, "r²SCAN": 1.8, "PBEsol": 1.7}, "parts_of_PBEsol's_change_eV": {"initial_state": 1.93, "final_state": -0.23}, "size_check_eV": 0.02}, {"atom": "N65", "which": "3.2 Å from the defect's centre", "place": "6.1 Å into the GaN from interface 2", "bonds_angstrom": {"Ga89": 1.863, "Ga85": 1.954, "Ga49": 1.974, "Ga93": 2.006}, "iao_charge": -0.84, "N 1s shift, eV": {"HSE06": 1.29, "r²SCAN": 1.22, "PBEsol": 1.13}, "parts_of_PBEsol's_shift_eV": {"initial_state": 1.27, "final_state": -0.14}, "change_eV": {"HSE06": 1.29, "r²SCAN": 1.22, "PBEsol": 1.13}, "parts_of_PBEsol's_change_eV": {"initial_state": 1.27, "final_state": -0.14}, "size_check_eV": 0.02}], "near_atoms_angstrom": {"Ga96": [0.0, 2.24, 0.77], "Ga89": [1.94, -1.12, 0.77], "Ga81": [-1.94, -1.12, 0.77], "Ga53": [0.0, 0.0, -2.52], "N112": [0.0, 1.84, 2.59], "N105": [1.6, -0.92, 2.59], "N97": [-1.6, -0.92, 2.6], "N78": [3.19, 0.01, -0.02], "N77": [-3.19, 0.01, -0.02], "N75": [1.6, 2.76, -0.02], "N68": [-1.61, 2.76, -0.02], "N65": [1.59, -2.77, -0.02], "N73": [-1.59, -2.77, -0.02], "N33": [-1.61, -0.93, -2.6], "N48": [0.0, 1.87, -2.61], "N41": [1.62, -0.94, -2.61], "Ga117": [0.0, 0.0, 3.24]}, "PBEsol's initial-state changes of the near atoms' lines, with no hole, eV": {"Ga96 2p": 1.91, "Ga89 2p": 1.93, "Ga81 2p": 1.92, "Ga53 2p": 1.71, "N112 1s": 1.31, "N105 1s": 1.32, "N97 1s": 1.31, "N78 1s": 1.27, "N77 1s": 1.27, "N75 1s": 1.26, "N68 1s": 1.26, "N65 1s": 1.27, "N73 1s": 1.27, "N33 1s": 1.16, "N48 1s": 1.15, "N41 1s": 1.16, "Ga117 2p": 1.12}}, {"charge": "+1", "net_spin_moment_mu_B": 0, "Fermi levels at which our DFT code's HSE06 has it lowest of the charges that stayed at the defect, in eV over the valence edge of GaN where that layer comes nearest, in a gap of 3.21 eV": [0.47, 3.11], "place": "6.2 Å into the GaN from interface 2", "atoms_with_a_hole": [{"atom": "Ga89", "which": "2.0 Å from the defect's centre", "place": "6.2 Å into the GaN from interface 1", "bonds_angstrom": {"N78": 1.929, "N65": 1.929, "N105": 1.935}, "bond_angles_degrees": [110, 110, 111], "iao_charge": 0.69, "Ga 2p shift, eV": {"HSE06": 0.6, "r²SCAN": 0.53, "PBEsol": 0.5}, "parts_of_PBEsol's_shift_eV": {"initial_state": 0.91, "final_state": -0.41}, "change_eV": {"HSE06": 0.61, "r²SCAN": 0.53, "PBEsol": 0.5}, "parts_of_PBEsol's_change_eV": {"initial_state": 0.91, "final_state": -0.41}, "size_check_eV": 0.0}, {"atom": "N65", "which": "3.2 Å from the defect's centre", "place": "6.2 Å into the GaN from interface 2", "bonds_angstrom": {"Ga89": 1.929, "Ga85": 1.947, "Ga49": 1.958, "Ga93": 1.968}, "iao_charge": -0.84, "N 1s shift, eV": {"HSE06": 0.41, "r²SCAN": 0.38, "PBEsol": 0.36}, "parts_of_PBEsol's_shift_eV": {"initial_state": 0.45, "final_state": -0.09}, "change_eV": {"HSE06": 0.41, "r²SCAN": 0.38, "PBEsol": 0.36}, "parts_of_PBEsol's_change_eV": {"initial_state": 0.45, "final_state": -0.09}, "size_check_eV": 0.0}], "near_atoms_angstrom": {"Ga96": [0.0, 1.84, 0.64], "Ga89": [1.6, -0.92, 0.64], "Ga81": [-1.61, -0.93, 0.64], "Ga53": [0.0, 0.0, -2.04], "N112": [0.0, 1.82, 2.58], "N105": [1.58, -0.91, 2.58], "N33": [-1.59, -0.92, -2.57], "N68": [-1.58, 2.74, 0.0], "N75": [1.58, 2.74, -0.01], "N97": [-1.58, -0.92, 2.58], "N65": [1.58, -2.74, 0.0], "N78": [3.16, 0.0, -0.01], "N73": [-1.58, -2.74, -0.01], "N77": [-3.17, 0.0, -0.01], "N48": [0.0, 1.84, -2.58], "N41": [1.59, -0.92, -2.58], "Ga117": [0.0, 0.0, 3.25]}, "PBEsol's initial-state changes of the near atoms' lines, with no hole, eV": {"Ga96 2p": 0.9, "Ga89 2p": 0.91, "Ga81 2p": 0.91, "Ga53 2p": 0.98, "N112 1s": 0.44, "N105 1s": 0.45, "N33 1s": 0.51, "N68 1s": 0.45, "N75 1s": 0.44, "N97 1s": 0.45, "N65 1s": 0.45, "N78 1s": 0.45, "N73 1s": 0.45, "N77 1s": 0.46, "N48 1s": 0.5, "N41 1s": 0.51, "Ga117 2p": 0.32}}, {"charge": "0", "net_spin_moment_mu_B": 1, "hirshfeld_spins_in_dft's_HSE06": {"Ga53": 0.15, "Ga81": 0.12, "Ga89": 0.13, "Ga96": 0.14}, "Fermi levels at which our DFT code's HSE06 has it lowest of the charges that stayed at the defect, in eV over the valence edge of GaN where that layer comes nearest, in a gap of 3.21 eV": [3.12, 3.17], "place": "6.2 Å into the GaN from interface 2", "atoms_with_a_hole": [{"atom": "Ga89", "which": "1.9 Å from the defect's centre", "place": "6.1 Å into the GaN from interface 1", "bonds_angstrom": {"N78": 1.949, "N105": 1.957, "N65": 1.996}, "bond_angles_degrees": [105, 106, 111], "iao_charge": 0.62, "Ga 2p shift, eV": {"HSE06": -0.24, "r²SCAN": -0.25, "PBEsol": -0.22}, "parts_of_PBEsol's_shift_eV": {"initial_state": 0.36, "final_state": -0.58}, "change_eV": {"HSE06": -0.23, "r²SCAN": -0.25, "PBEsol": -0.22}, "parts_of_PBEsol's_change_eV": {"initial_state": 0.36, "final_state": -0.58}, "size_check_eV": -0.01}, {"atom": "N65", "which": "3.1 Å from the defect's centre", "place": "6.2 Å into the GaN from interface 2", "bonds_angstrom": {"Ga85": 1.95, "Ga49": 1.959, "Ga93": 1.97, "Ga89": 1.996}, "iao_charge": -0.84, "N 1s shift, eV": {"HSE06": 0.01, "r²SCAN": 0.0, "PBEsol": 0.0}, "parts_of_PBEsol's_shift_eV": {"initial_state": 0.15, "final_state": -0.15}, "change_eV": {"HSE06": 0.0, "r²SCAN": 0.0, "PBEsol": 0.0}, "parts_of_PBEsol's_change_eV": {"initial_state": 0.15, "final_state": -0.15}, "size_check_eV": 0.0}], "near_atoms_angstrom": {"Ga81": [-1.55, -0.9, 0.51], "Ga89": [1.57, -0.78, 0.68], "Ga96": [0.11, 1.76, 0.68], "Ga53": [-0.1, -0.06, -1.92], "N97": [-1.55, -0.9, 2.51], "N65": [1.57, -2.67, 0.02], "N68": [-1.52, 2.69, 0.02], "N48": [-0.01, 1.79, -2.56], "N41": [1.55, -0.91, -2.56], "N77": [-3.19, 0.0, -0.02], "N73": [-1.6, -2.78, -0.02], "N78": [3.21, 0.02, 0.0], "N105": [1.61, -0.91, 2.63], "N112": [0.01, 1.85, 2.63], "N75": [1.63, 2.78, 0.0], "Ga117": [0.01, 0.01, 3.24], "N33": [-1.66, -0.96, -2.64]}, "PBEsol's initial-state changes of the near atoms' lines, with no hole, eV": {"Ga81 2p": 0.38, "Ga89 2p": 0.36, "Ga96 2p": 0.34, "Ga53 2p": 0.38, "N97 1s": 0.17, "N65 1s": 0.15, "N68 1s": 0.15, "N48 1s": 0.14, "N41 1s": 0.13, "N77 1s": 0.05, "N73 1s": 0.04, "N78 1s": 0.02, "N105 1s": 0.01, "N112 1s": 0.0, "N75 1s": 0.01, "Ga117 2p": -0.01, "N33 1s": -0.02}}, {"charge": "−1", "net_spin_moment_mu_B": 0, "Fermi levels at which our DFT code's HSE06 has it lowest of the charges that stayed at the defect, in eV over the valence edge of GaN where that layer comes nearest, in a gap of 3.21 eV": [3.18, 3.21], "place": "6.2 Å into the GaN from interface 2", "new_bonds_angstrom": {"Ga53–Ga81": 2.67, "Ga89–Ga96": 2.66}, "atoms_with_a_hole": [{"atom": "Ga89", "which": "1.8 Å from the defect's centre", "place": "6.1 Å into the GaN from interface 1", "bonds_angstrom": {"N78": 1.97, "N105": 1.982, "N65": 2.085, "Ga96": 2.663}, "iao_charge": 0.54, "Ga 2p shift, eV": {"HSE06": -0.87, "r²SCAN": -0.85, "PBEsol": -0.78}, "parts_of_PBEsol's_shift_eV": {"initial_state": -0.28, "final_state": -0.5}, "change_eV": {"HSE06": -0.86, "r²SCAN": -0.85, "PBEsol": -0.78}, "parts_of_PBEsol's_change_eV": {"initial_state": -0.28, "final_state": -0.5}, "size_check_eV": -0.03}, {"atom": "N65", "which": "3.0 Å from the defect's centre", "place": "6.2 Å into the GaN from interface 2", "bonds_angstrom": {"Ga85": 1.951, "Ga49": 1.957, "Ga93": 1.968, "Ga89": 2.085}, "iao_charge": -0.83, "N 1s shift, eV": {"HSE06": -0.42, "r²SCAN": -0.41, "PBEsol": -0.38}, "parts_of_PBEsol's_shift_eV": {"initial_state": -0.2, "final_state": -0.18}, "change_eV": {"HSE06": -0.42, "r²SCAN": -0.41, "PBEsol": -0.38}, "parts_of_PBEsol's_change_eV": {"initial_state": -0.2, "final_state": -0.18}, "size_check_eV": -0.01}], "near_atoms_angstrom": {"Ga81": [-1.51, -0.88, 0.36], "Ga89": [1.55, -0.64, 0.72], "Ga96": [0.23, 1.68, 0.72], "Ga53": [-0.19, -0.12, -1.83], "N97": [-1.53, -0.89, 2.46], "N65": [1.56, -2.61, 0.05], "N68": [-1.47, 2.66, 0.04], "N48": [-0.01, 1.76, -2.55], "N41": [1.52, -0.9, -2.55], "N77": [-3.22, 0.0, -0.04], "Ga117": [0.03, 0.02, 3.23], "N73": [-1.62, -2.81, -0.04], "N78": [3.26, 0.04, 0.0], "N105": [1.64, -0.91, 2.68], "N112": [0.03, 1.88, 2.68], "N75": [1.67, 2.82, 0.0], "N33": [-1.72, -1.0, -2.71]}, "PBEsol's initial-state changes of the near atoms' lines, with no hole, eV": {"Ga81 2p": -0.25, "Ga89 2p": -0.28, "Ga96 2p": -0.3, "Ga53 2p": -0.28, "N97 1s": -0.18, "N65 1s": -0.2, "N68 1s": -0.2, "N48 1s": -0.24, "N41 1s": -0.26, "N77 1s": -0.42, "Ga117 2p": -0.37, "N73 1s": -0.42, "N78 1s": -0.46, "N105 1s": -0.48, "N112 1s": -0.49, "N75 1s": -0.46, "N33 1s": -0.6}}], "agreement_of_the_functionals_on_the_changes": {"margin": 0.1, "all methods": {"on_each_atom's_sign": {"agree": 7, "disagree": 0, "too_close_to_tell": 1}, "on_each_pair's_order": {"agree": 28, "disagree": 0}}, "r²SCAN against HSE06": {"on_each_atom's_sign": {"agree": 7, "disagree": 0, "too_close_to_tell": 1}, "on_each_pair's_order": {"agree": 28, "disagree": 0}, "mean_difference": -0.0412, "mean_absolute_difference_as_percent_of_the_mean_size": 6.4, "mean_absolute_difference_in_changes_between_atoms_as_percent_of_their_mean_size": 5.7}, "PBEsol against HSE06": {"on_each_atom's_sign": {"agree": 7, "disagree": 0, "too_close_to_tell": 1}, "on_each_pair's_order": {"agree": 28, "disagree": 0}, "mean_difference": -0.055, "mean_absolute_difference_as_percent_of_the_mean_size": 12.1, "mean_absolute_difference_in_changes_between_atoms_as_percent_of_their_mean_size": 11.9}}, "median minutes for one hole on 32 CPUs, with each functional starting from the last one's orbitals": {"PBEsol": 10.6, "r²SCAN": 8.7, "HSE06": 118.3}, "run_times": ["single points of the ground state in VASP, in PBEsol, then r²SCAN, then HSE06, 5 runs (319 to 320 atoms): 8,271 to 18,745 s each on 32 vCPUs (AMD EPYC, Intel Xeon).", "single points with a core hole in VASP, in PBEsol, then r²SCAN, then HSE06, 13 runs (319 to 320 atoms): 5,582 to 24,256 s each on 32 vCPUs (AMD EPYC, Intel Xeon).", "single points with a core hole in VASP, in PBEsol, then r²SCAN, 2 runs (319 atoms): 1,295 to 1,933 s each on 32 vCPUs (AMD EPYC).", "single points with a core hole and no empty bands in VASP, from PBEsol's ground state, in PBEsol, then r²SCAN (319 atoms): 2,758 s on 32 vCPUs (AMD EPYC)."]}